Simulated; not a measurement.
{"formula": "UCrB4", "space_group": "Pbam", "property": "orbital make-up of the electronic states", "method": {"name": "r²SCAN, with Löwdin's projections of the states", "program": "our DFT code", "known_error": "In our tests on 61 crystals, our DFT code and VASP agreed within 0.05 eV on a centre and 1 point on a share nine times in ten, but another choice of orbitals often changes a share by 10 to 60% of itself, and typically moves a centre by 0.1 eV, or by 0.3 for an early metal's d and 0.7 for a metal's p."}, "notes": ["Our DFT code projects the states on free atoms' orbitals, made orthogonal by Löwdin's method, and our own script averages over energy, so counts and shares are approximate.", "A shell's centre is the mean energy of the middle 80% of its filled states, over all its element's atoms, and its marks are the means around their 10% and 90% points. Its count includes its share of the bonds, so a formally empty shell has one too.", "Energies are from the Fermi level, and states are counted down to −12 eV, or −17 for U 6d, Cr 3d and B 2p. A shell may have gaps between its marks, so its centre is a mean and needn't be a level. Weight in a distant band can pull a mark far out, and the centre too.", "In reality the 5f states of U are much changed by spin–orbit coupling and by correlation, which are left out, so their figures are only a rough guide.", "Densities of states are of both spins, and are converged to about 5%, except beside narrow peaks and in dips. Those at the Fermi level are averaged over about 0.1 eV, so beside a steep edge they take in its tail.", "The rest of the states lies in shells that aren't named, such as most elements' outer s, or in no orbital, as between the atoms. Most metals' empty p shells aren't projected on, so their neighbours' counts and shares take in part of that weight.", "The d shell of U is wide enough to take in part of the neighbours' states, so its weight in the filled states and at the Fermi level can be too high.", "The remaining notes are on the crystal's structure and ground state.", "A partly filled 5f shell has several states in r²SCAN, and a calculation can end in one that is up to 0.1 eV per atom above the lowest, with another gap and another ranking of the magnetic orders. In our tests, r²SCAN's volumes for metals with moments on uranium ran from 4% too small to 7% too large.", "DFT can miss strong correlation in the 5f bands of uranium, so the real states at the Fermi level may be quite different.", "r²SCAN can give a metal moments that are too large, or that the real one lacks, and can choose the wrong order."], "caution": "The crystal's structure or ground state is in some doubt; see the notes after the results.", "structure": {"cell": {"a": 5.927, "b": 11.476, "c": 3.461}, "sites": [["U", "4g", 0.1262, 0.1506, 0], ["Cr", "4g", 0.1312, 0.4118, 0], ["B", "4h", 0.0277, 0.6915, 0.5], ["B", "4h", 0.1146, 0.5458, 0.5], ["B", "4h", 0.1355, 0.9665, 0.5], ["B", "4h", 0.2156, 0.8128, 0.5]], "relaxed_in": "r²SCAN", "starting_structure": "a calculated one from the Materials Project"}, "values": {"filled_shells": {"U 6d": {"electrons_per_atom": 2.8, "centre_eV": -4.45, "lower_mark_eV": -10.1, "upper_mark_eV": -1.2}, "U 5f": {"electrons_per_atom": 2.8, "centre_eV": -1.18, "lower_mark_eV": -4.0, "upper_mark_eV": -0.2}, "Cr 3d": {"electrons_per_atom": 4.9, "centre_eV": -2.55, "lower_mark_eV": -6.3, "upper_mark_eV": -0.8}, "B 2p": {"electrons_per_atom": 2.3, "centre_eV": -4.56, "lower_mark_eV": -9.3, "upper_mark_eV": -2.0}}, "states_at_the_fermi_level_per_eV_per_atom": 0.42, "mean_states_per_eV_per_atom_in_ranges_from_the_fermi_level": {"−1.5 to 0 eV": 0.44, "−0.3 to 0 eV": 0.39, "0 to 0.3 eV": 0.7, "0 to 1.5 eV": 0.94}, "shares_at_the_fermi_level_percent": {"U 5f": 55, "Cr 3d": 28, "B 2p": 9, "U 6d": 6, "the rest": 2}, "states_at_the_fermi_level_per_eV_per_atom_of_its_element": {"U 6d": 0.16, "U 5f": 1.41, "Cr 3d": 0.7, "B 2p": 0.057}}, "ground_state": {"method": "r²SCAN", "program": "our DFT code", "energy_above_hull_meV_per_atom": 0, "magnetic_order": "antiferromagnetic"}, "notes_on_the_results": {"notes": ["Within 1.5 eV of the Fermi level the density of states, per eV and atom and averaged over about 0.1 eV, is highest (1.44) at the upper end of that range. Within 1.5 eV of the Fermi level it is lowest (0.33) at −1.10 eV.", "The remaining notes are on the crystal's structure and ground state.", "The ground state's moments on uranium are the spins alone, without the orbital moments that spin–orbit coupling brings. The real moments on uranium, and their order, may be quite different, and in many such metals they vanish.", "Spin–orbit coupling takes the ground state's density of states at the Fermi level from 0.42 to 0.52 per eV per atom."]}, "run_times": {"this_property": ["Our DFT code, r²SCAN single point with density of states (24 atoms, 180 k-points, 1,254-point k-mesh for the density of states, spin-polarised): 3.1 min on 16 vCPUs (AMD EPYC)."]}}